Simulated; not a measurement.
{"formula": "Mg2ScHf3N6", "space_group": "C2/m", "property": "plasma frequency and Fermi velocity", "method": {"name": "r²SCAN", "program": "The DFT code and BoltzTraP2 26.3.1", "known_error": "In our tests on 28 metals, its plasma frequencies missed the measured ones by 13% in the median and were mostly too high, most of all in the magnets Fe and FeSn, at 1.7 and 2.6 times the measured."}, "notes": ["BoltzTraP2 interpolated the bands from 457 irreducible k-points. The sums over the Fermi surface are at 300 K, without spin–orbit coupling. The plasma frequency is Drude's, unscreened. All electrons are taken to have one mean free path λ, which isn't calculated. Correlations that make electrons heavier are left out."], "structure": {"cell": {"a": 13.803, "b": 3.178, "c": 6.331, "beta": 103.01}, "sites": [["Mg", "4i", 0.332, 0, 0.6636], ["Sc", "2a", 0, 0, 0], ["Hf", "2c", 0, 0, 0.5], ["Hf", "4i", 0.3316, 0, 0.1698], ["N", "4i", 0.1647, 0, 0.5888], ["N", "4i", 0.1682, 0, 0.0768], ["N", "4i", 0.4981, 0, 0.2529]], "relaxed_in": "r²SCAN", "starting_structure": "a calculated one from the Alexandria database"}, "values": {"plasma_frequency_eV": 4.01, "rms_fermi_velocity_1e5_m_per_s": 7.81, "resistivity_times_mean_free_path_1e-16_ohm_m2": 24.6, "lowest_plasma_frequency_eV": 3.43, "highest_plasma_frequency_eV": 4.4, "resistivity_times_mean_free_path_along_best_axis_1e-16_ohm_m2": 21.1, "resistivity_times_mean_free_path_along_worst_axis_1e-16_ohm_m2": 31.7}, "ground_state": {"method": "r²SCAN", "program": "dft", "energy_above_hull_meV_per_atom": 14, "magnetic_order": "none"}, "notes_on_the_results": {"notes": ["The plasma frequency is 4.40 eV along b, 4.12 at 2° from the normal to the ab plane and 3.43 at 2° from a, with a root mean square of 4.01. On their own k-mesh, these sums have 0.11 states per eV and atom at the Fermi level.", "The resistivity times λ is 21.1 × 10⁻¹⁶ Ω m² along b, 23.2 at 6° from the normal to the ab plane and 31.7 at 6° from a, with a harmonic mean of 24.6.", "The remaining notes are on the crystal's structure and ground state.", "The ground state's Fermi level lies about 1.5 eV above a gap of about 0.6 eV, with 1 electron between them for every 12 atoms."]}, "run_times": {"this_property": ["r²SCAN single point with band energies, 3 runs (12 atoms, 384 k-points): from 14 s (bands at 180 k-points) to 19 s (bands at 320 k-points) on 16 vCPUs (AMD EPYC), summing to 47 s.", "BoltzTraP2, band interpolation and Boltzmann transport, 2 runs (12 atoms, 2 bands): 7 s (457 irreducible k-points) and 9 s (180 irreducible k-points) on 4 vCPUs (AMD EPYC).", "Together these used 14 vCPU-minutes."]}}